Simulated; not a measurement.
{"formula": "Rb2WO4", "space_group": "C2/m", "property": "point defect", "of": {"defect": "Sr on Rb's site", "site": ["Rb", "4i", 0.3444, 0, 0.2553]}, "method": {"name": "r²SCAN supercell at one k-point, searched from several starting structures in PBEsol, corrected for its size, and set against HSE06's band edges", "program": "VASP 6.6.1, with our DFT code for the band edges and the permittivity, and pydefect 0.10.1 for the correction"}, "notes": ["The remaining notes are on the crystal's structure and ground state.", "In a wide-gap oxide of Ti, V, Nb, Ta, Mo or W, the gap in r²SCAN is typically 0 to 15% below the measured edge of absorption, by our tests."], "caution": "Some of these results are doubtful; see the notes after them.", "values": {"host_band_gap_eV": 6.17, "stable_charges": [1, 0, -1], "transition_levels": [{"charges": "+1/0", "above_valence_band_eV": 5.31, "below_conduction_band_eV": 0.86}, {"charges": "0/-1", "above_valence_band_eV": 5.98, "below_conduction_band_eV": 0.19}], "formation_energy_with_fermi_level_at_valence_band_top_eV": {"+1": -3.87, "0": 1.44, "-1": 7.42, "-2": 13.87, "-3": 20.03}, "formation_energy_with_fermi_level_in_mid_gap_eV": -0.78, "growth_for_these_energies": {"favours_the_defect": "most", "chemical_potentials_from_elements_at_0_K_eV": {"Sr": -1.93, "Rb": -0.22}, "in_equilibrium_with": ["elemental W", "solid Sr₃WO₆ from the Materials Project"]}, "unpaired_electrons": {"+1": 0, "0": 1, "-1": 0}, "capture_of_a_carrier": {"charge_before": 0, "captures": "hole", "zero_phonon_line_eV": 5.31, "relaxation_energy_eV": 1.52, "mean_phonon_energy_meV": 55, "huang_rhys_factor": null, "classical_barrier_to_nonradiative_capture_eV": 2.35, "emission_peak_if_radiative_eV": 3.79, "emission_width_at_300_K_eV": 0.77}}, "structure": {"cell": {"a": 12.874, "b": 6.27, "c": 7.874, "beta": 115.82}, "sites": [["Rb", "4i", 0.0104, 0, 0.2368], ["Rb", "4i", 0.3444, 0, 0.2553], ["W", "4i", 0.3257, 0, 0.7774], ["O", "4i", 0.1746, 0, 0.6258], ["O", "4i", 0.4097, 0, 0.6472], ["O", "8j", 0.1421, 0.2681, 0.0782]], "relaxed_in": "r²SCAN", "starting_structure": "a measured one from the Crystallography Open Database"}, "ground_state": {"method": "r²SCAN", "program": "our DFT code", "energy_above_hull_meV_per_atom": 0, "magnetic_order": "none"}, "notes_on_the_results": {"notes": ["Charges from +1 to −3 were calculated, in a supercell of 56 atoms whose images lie 10.1 Å apart. There, at one mean-value k-point, away from Γ, VASP relaxed 23 defect structures with PBEsol, and then, with r²SCAN, the best at each charge that the defect held. A relaxation stops, often at its first step in the second functional, once it is predicted to gain under 4 meV more in the first or 8 meV in the second, and that gain is counted. One that runs out of steps may have up to 50 meV left. The size correction (after Kumagai and Oba) uses a static permittivity of 5.0 to 8.0 by axis. Of two sites it is on the one that is lowest at a charge of +1, by 0.05 eV in PBEsol. Its other charges were started only there, and on another site its levels may differ.", "Aligned by the mean electrostatic potential, HSE06's valence-band top lies 0.71 eV below r²SCAN's, and its conduction-band bottom 0.23 eV above r²SCAN's, whose gap is 5.24 eV with the supercell's settings. These values leave out spin–orbit coupling, which hardly changes the ground state's gap. Unless it is said below, a deep level stays put while those edges move, so its depth changes by that edge's shift.", "At a charge of +1, it has 7 O at 2.51 to 2.96 Å, where Rb had 8 O at 2.82 to 3.31 Å (of which 1 O is now 3.69 Å away). At a charge of 0, with one unpaired electron and 72% of the atoms' spin on one W, it has 7 O at 2.45 to 3.14 Å, where Rb had 8 O at 2.82 to 3.31 Å (of which 1 O is now 3.90 Å away), and lies 0.4 Å off the site. At a charge of −1, it has 7 O at 2.36 to 3.17 Å, where Rb had 8 O at 2.82 to 3.31 Å (of which 1 O is now 3.92 Å away), and lies 0.4 Å off the site.", "At a charge of 0 the defect can capture a hole from the valence-band top, which frees 5.31 eV. The atoms then move, by 7.8 amu^½ Å in mass-weighted distance, and give 1.52 eV to phonons, so the emission peaks at 3.79 eV. Of that relaxation, 0.34 eV is the correction for the cell's size, mostly for the ions' polarisation beyond it. The motion and its forces are only those within the cell. By the forces that set off that motion, the phonons' mean energy is 55 meV, and so the Huang–Rhys factor is 28. That makes the band 0.68 eV wide at half its height in the cold, and 0.77 eV at 300 K. The two states' parabolas cross 2.4 eV up, which is the classical barrier to capture without light. Any error in HSE06's gap passes into these energies. Stiff modes rule the phonons' mean energy, and far softer ones the atoms' motion, so that Huang–Rhys factor can't be trusted. The hole is taken from its band's edge, though by this method it first traps itself in this crystal, by 0.66 eV, which would lower the zero-phonon line by as much. In our tests in GaN, this method's emission peaks were 0.15 to 0.9 eV too low.", "O₂ is taken as no richer than at 1000 K and 1 bar, and all else is at 0 K. With the Fermi level less than 3.87 eV above the valence-band top its energy is below zero, so it would form until it had pushed the Fermi level back.", "At a charge of −2 and −3, where it isn't stable, the last carriers may be the band's own, which only so small a cell holds near the defect. The level (0/−1) lies inside r²SCAN's own conduction band, and would leave the gap if it moved with that edge to HSE06's. By this method, the last electron at a charge of −1 is bound hardly more deeply, if at all, than one that traps itself in the perfect crystal, which gains 0.80 eV with its self-interaction avoided. So it may belong or pass to the host, and that charge may not be stable. Only the nearest neighbours are listed, so longer bonds may be left out. In such a compound of W, HSE06's gap may be too wide as well as too narrow, and the levels' depths err with it. The edges' error also passes into the formation energies of charged states, and of those with a shallow or localised carrier."], "on_the_method": {"known_error": "Twenty donors' levels were 0.15 eV from measured ones on average, but the seven deeper than 0.1 eV were 0.4 off and the worst 1.4; formation energies were 0.5 eV off for Schottky and Frenkel pairs, nearly all in halides, and a like calculation of neutral oxygen vacancies was 0.8 eV off."}}, "run_times": {"this_property": ["Our DFT code, r²SCAN single point (14 atoms, 36 k-points): 11 s on 4 vCPUs (Intel Xeon Platinum 8259CL).", "Our DFT code, HSE06 single point with band energies (14 atoms, 3×3×3 k-mesh, bands at 3 k-points): 88 s on 16 vCPUs (Intel Xeon).", "Our DFT code, r²SCAN single point with band energies (14 atoms, 75 k-points, bands at 4 k-points): 16 s on 4 vCPUs (Intel Xeon 6975P-C).", "Our DFT code, r²SCAN DFPT Γ-point phonons, permittivity and Born charges with their ground state (14 atoms, 36 k-points, further k-points of its own for the field's response): 51 s on 4 vCPUs (Intel Xeon 6975P-C).", "pydefect, finite-size charge corrections, 25 runs: 1 to 4 s each on 4 vCPUs, summing to 53 s.", "Its runs, timed or not, include those on the perfect crystal, and any on an element, but not those behind its hull of competing phases."]}}